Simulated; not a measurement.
{"material": "amorphous Sc₀.₆La₀.₄O₁.₅ on monolayer MoS₂", "family": "amorphous insulators on monolayer channels", "design": {"channel": "MoS2", "host": "Sc", "guest": "La", "share": 0.4, "nitrogen": 0}, "what": "one periodic stack of amorphous Sc₀.₆La₀.₄O₁.₅ and monolayer MoS₂, with two interfaces", "formula": "La18Mo12Sc26H8O70S24", "method": "A stack is periodic, with one perfect trigonal prismatic sheet of 12 formula units between the two faces of a film of the insulator. The film was melted and quenched alone by the learned potential PET-MAD, with every mass set to 25 u, and four hydrogens on each face, which extra anions balance (two H₂O in an oxide). Restraints kept it within 21 Å, the anions apart, and each hydrogen on an anion near its face. That potential, with D3's dispersion, laid the sheet on the film and set the stack's height. Then r²SCAN+rVV10 relaxed its atoms for up to about eight steps at Γ, and r²SCAN at one other k-point lined up the sheet and the film's middle by the potentials at their atoms. The insulator's edges are medians over 6 cells of the glass alone, which PET-MAD quenched and r²SCAN relaxed. They are from PBE0 with 1/ε∞ of exact exchange, in one snapshot of PET-MAD's zero-point and 300 K vibrations. The sheet is cut from the 2H crystal, as r²SCAN+rVV10 relaxes that. Its edges are the free sheet's in HSE06, each moved as spin–orbit coupling moves r²SCAN's. The code is our DFT code, but for the crystal, the spin–orbit shifts and the glass's ε∞, which are VASP's.", "check_against_measurements": {"summary": "This method failed its check, against 20 barriers for holes by photoemission on MoS₂ and WS₂ of one or more layers. A change of insulator was 1.31 eV off (root mean square), where 0.5 was allowed and predicting no change gives 1.28. The values were 1.0 eV off, and the worst, one each of TiO₂ and ZnO, 2.5 eV. Three changes of channel on silica were 0.95 eV off, against 0.57. Six conduction edges by internal photoemission were from 0.4 eV too low to 1.4 eV too high. These figures are from before hydrogen was tethered to the anions in the melt. The channel's gap, which the barrier for electrons subtracts, is unchecked, as are the density, the permittivity and the bonds.", "properties": {}}, "caveats": ["The barriers rest on the dipoles of the film's faces, which the potential and the assumed amount of hydrogen set, and the standard errors leave that out. The potential feels no long-range field, and nothing keeps a film unpolarised. So a stack's barriers are for the film's middle, between faces whose own can differ by 2 eV. An insulator that is grown on a sheet may meet it quite differently, and its screening of the sheet's gap isn't included.", "A stack has a gap if r²SCAN gives it over 0.3 eV at its one k-point. The others are averaged in, and the mean is unsound if they are the majority.", "By our own rule, a cell is partly crystallised if its cations' strongest Bragg peak is over half a perfect crystal's. Glassy ones have 0.15 to 0.4 of it, and some lie between.", "The hybrid's gaps of these glasses can miss those of real films by about 2 eV either way. Silica's is 9.9 eV against a measured 8.9 (Afanas'ev and Stesmans, 2000).", "The quick quench leaves defects in some films, such as molecules of water, or silicon with under four anions."], "this_stack": {"electron_barrier_ev": 3.471, "hole_barrier_ev": 0.063, "r2scan_gap_at_one_k_point_ev": 1.478}, "mean_of_all_stacks": {"electron_barrier_ev": 3.569, "hole_barrier_ev": -0.037, "percent_with_a_gap": 100.0}, "partly_crystallised": false, "strongest_bragg_peak_of_the_cations": 0.328, "closest_pair_across_without_hydrogen": {"atoms": "S–O", "angstrom": 2.98}, "hydrogens_on_no_anion": 0, "oxygens_with_two_or_more_hydrogens": 0, "quench_ps": 14.7, "structure_from_learned_potential": {"lattice_angstrom": [[11.0, 0.0, 0.0], [-5.5, 9.526, 0.0], [0.0, 0.0, 25.685]], "sites_fractional": [["Mo", 0.1854, 0.681, 0.0482], ["S", 0.8482, 0.3449, 0.9894], ["S", 0.8511, 0.347, 0.1105], ["Mo", 0.3508, 0.0134, 0.0494], ["S", 0.0151, 0.6811, 0.989], ["S", 0.0192, 0.6791, 0.1092], ["Mo", 0.1845, 0.1804, 0.0489], ["S", 0.8489, 0.8463, 0.9928], ["S", 0.8493, 0.8472, 0.1105], ["Mo", 0.3507, 0.5138, 0.0484], ["S", 0.0166, 0.181, 0.989], ["S", 0.0194, 0.1831, 0.1102], ["Mo", 0.5167, 0.8464, 0.0498], ["S", 0.1836, 0.5138, 0.9878], ["S", 0.1851, 0.5148, 0.109], ["Mo", 0.5161, 0.3452, 0.0491], ["S", 0.1835, 0.0124, 0.9887], ["S", 0.1853, 0.0152, 0.1101], ["Mo", 0.6808, 0.6771, 0.0504], ["S", 0.3505, 0.3464, 0.9879], ["S", 0.3501, 0.3476, 0.1089], ["Mo", 0.8505, 0.0158, 0.0508], ["S", 0.5181, 0.6812, 0.9888], ["S", 0.5147, 0.6786, 0.1102], ["Mo", 0.6829, 0.1801, 0.0504], ["S", 0.3528, 0.8486, 0.9885], ["S", 0.3501, 0.8468, 0.1098], ["Mo", 0.8494, 0.5116, 0.0498], ["S", 0.5175, 0.1793, 0.989], ["S", 0.5156, 0.1801, 0.1102], ["Mo", 0.0185, 0.8476, 0.0503], ["S", 0.6834, 0.5113, 0.9896], ["S", 0.6819, 0.5107, 0.1104], ["Mo", 0.0171, 0.3479, 0.0492], ["S", 0.6844, 0.0147, 0.9907], ["S", 0.6824, 0.0135, 0.111], ["La", 0.5682, 0.652, 0.552], ["La", 0.5869, 0.292, 0.5542], ["O", 0.5471, 0.7704, 0.4823], ["O", 0.0657, 0.3217, 0.5785], ["O", 0.7682, 0.698, 0.5023], ["O", 0.0904, 0.8345, 0.3527], ["O", 0.1607, 0.1432, 0.5568], ["O", 0.9626, 0.4961, 0.8838], ["O", 0.0178, 0.0053, 0.438], ["Sc", 0.4641, 0.0031, 0.7348], ["O", 0.6737, 0.0702, 0.7231], ["O", 0.9441, 0.977, 0.8887], ["O", 0.769, 0.258, 0.6094], ["Sc", 0.252, 0.3443, 0.5309], ["O", 0.8412, 0.0477, 0.5603], ["Sc", 0.9604, 0.93, 0.3552], ["O", 0.4418, 0.2428, 0.3694], ["O", 0.7376, 0.6481, 0.7206], ["O", 0.8051, 0.5866, 0.6025], ["Sc", 0.2851, 0.0271, 0.3612], ["Sc", 0.8843, 0.607, 0.7562], ["O", 0.4999, 0.77, 0.3272], ["Sc", 0.1307, 0.7465, 0.4202], ["O", 0.9455, 0.6388, 0.451], ["O", 0.1568, 0.6703, 0.5934], ["O", 0.231, 0.5787, 0.6911], ["O", 0.017, 0.7055, 0.6922], ["O", 0.0803, 0.239, 0.7074], ["O", 0.7348, 0.6855, 0.8918], ["O", 0.4079, 0.9754, 0.3198], ["Sc", 0.8754, 0.0958, 0.731], ["O", 0.4087, 0.4091, 0.7189], ["O", 0.7485, 0.4784, 0.8149], ["O", 0.263, 0.7875, 0.8572], ["La", 0.2645, 0.9728, 0.6031], ["O", 0.5181, 0.4266, 0.2888], ["O", 0.5023, 0.2032, 0.7405], ["Sc", 0.1357, 0.5763, 0.8464], ["Sc", 0.1745, 0.0372, 0.4903], ["O", 0.88, 0.6985, 0.2114], ["O", 0.4498, 0.2052, 0.6294], ["O", 0.3272, 0.5586, 0.5657], ["Sc", 0.9228, 0.6636, 0.5299], ["O", 0.169, 0.1145, 0.3345], ["O", 0.2443, 0.707, 0.474], ["Sc", 0.8521, 0.5905, 0.8741], ["La", 0.6549, 0.0077, 0.6263], ["O", 0.73, 0.2546, 0.3595], ["Sc", 0.3257, 0.7723, 0.3096], ["Sc", 0.1536, 0.5536, 0.5283], ["O", 0.0693, 0.5768, 0.7735], ["O", 0.548, 0.7361, 0.6429], ["O", 0.896, 0.222, 0.4613], ["O", 0.8972, 0.9884, 0.7867], ["La", 0.6345, 0.6581, 0.3212], ["Sc", 0.4682, 0.8432, 0.8359], ["O", 0.4534, 0.8813, 0.5754], ["La", 0.7289, 0.2697, 0.7913], ["O", 0.4042, 0.8013, 0.763], ["Sc", 0.1181, 0.4181, 0.7466], ["La", 0.3647, 0.6126, 0.4191], ["La", 0.2519, 0.16, 0.7263], ["O", 0.3772, 0.0905, 0.5252], ["O", 0.6249, 0.0199, 0.4201], ["O", 0.1853, 0.6965, 0.2497], ["Sc", 0.2055, 0.7388, 0.7233], ["Sc", 0.7539, 0.6048, 0.4304], ["O", 0.9673, 0.7479, 0.8236], ["Sc", 0.3344, 0.3103, 0.3229], ["O", 0.809, 0.42, 0.7165], ["O", 0.77, 0.5457, 0.3525], ["Sc", 0.641, 0.3567, 0.327], ["Sc", 0.0236, 0.1316, 0.6106], ["La", 0.8828, 0.7978, 0.6564], ["O", 0.1937, 0.4363, 0.4739], ["La", 0.5927, 0.3908, 0.6851], ["La", 0.6656, 0.0334, 0.3343], ["O", 0.6745, 0.96, 0.8697], ["O", 0.6621, 0.1573, 0.5129], ["O", 0.2666, 0.9563, 0.434], ["O", 0.3628, 0.8832, 0.6709], ["O", 0.2012, 0.1056, 0.8192], ["O", 0.5362, 0.5313, 0.4108], ["O", 0.9328, 0.2596, 0.7847], ["O", 0.2008, 0.4425, 0.8173], ["La", 0.9622, 0.6456, 0.2941], ["La", 0.4984, 0.6476, 0.7317], ["O", 0.4659, 0.4181, 0.5241], ["Sc", 0.7284, 0.2345, 0.4382], ["O", 0.5703, 0.7362, 0.815], ["O", 0.2029, 0.6618, 0.3664], ["O", 0.2688, 0.4188, 0.3589], ["La", 0.4491, 0.9362, 0.4891], ["La", 0.7873, 0.9391, 0.4632], ["O", 0.0746, 0.8586, 0.5392], ["O", 0.7779, 0.7837, 0.3945], ["La", 0.0593, 0.186, 0.8445], ["O", 0.5102, 0.0512, 0.8217], ["O", 0.8495, 0.9973, 0.6618], ["Sc", 0.8741, 0.2478, 0.5409], ["O", 0.9399, 0.4709, 0.5373], ["O", 0.8769, 0.06, 0.3586], ["O", 0.2591, 0.2386, 0.46], ["O", 0.2421, 0.93, 0.7566], ["O", 0.1089, 0.0159, 0.6546], ["La", 0.9525, 0.487, 0.6347], ["Sc", 0.7685, 0.8485, 0.8407], ["Sc", 0.1663, 0.9047, 0.8268], ["Sc", 0.3428, 0.7033, 0.622], ["O", 0.656, 0.3751, 0.457], ["La", 0.0778, 0.2423, 0.4074], ["Sc", 0.4634, 0.3459, 0.4428], ["O", 0.7742, 0.404, 0.2633], ["O", 0.8615, 0.8036, 0.2921], ["H", 0.7431, 0.414, 0.2293], ["H", 0.2006, 0.7088, 0.2127], ["H", 0.8715, 0.7684, 0.2352], ["H", 0.9196, 0.741, 0.1783], ["H", 0.932, 0.9462, 0.9244], ["H", 0.449, 0.0876, 0.8299], ["H", 0.6951, 0.0051, 0.9033], ["H", 0.6409, 0.6362, 0.9056]]}, "structure_after_r2scan": {"lattice_angstrom": [[11.0, 0.0, 0.0], [-5.5, 9.526, 0.0], [0.0, 0.0, 25.685]], "sites_fractional": [["Mo", 0.2236, 0.6976, 0.0604], ["S", 0.8884, 0.3632, 0.0006], ["S", 0.8897, 0.3644, 0.1226], ["Mo", 0.3893, 0.0305, 0.0615], ["S", 0.0554, 0.6983, 0.0004], ["S", 0.058, 0.6958, 0.1213], ["Mo", 0.2227, 0.1974, 0.0618], ["S", 0.8893, 0.863, 0.0027], ["S", 0.8888, 0.8638, 0.123], ["Mo", 0.3891, 0.5303, 0.0614], ["S", 0.0561, 0.1976, 0.0011], ["S", 0.0567, 0.1987, 0.1227], ["Mo", 0.5562, 0.8639, 0.0618], ["S", 0.2224, 0.53, 0.9999], ["S", 0.2228, 0.5312, 0.1217], ["Mo", 0.5558, 0.3635, 0.0614], ["S", 0.222, 0.0303, 0.0009], ["S", 0.2235, 0.0312, 0.1228], ["Mo", 0.7222, 0.696, 0.0622], ["S", 0.389, 0.3634, 0.0007], ["S", 0.3896, 0.3643, 0.1224], ["Mo", 0.8898, 0.0313, 0.0623], ["S", 0.5566, 0.6972, 0.0011], ["S", 0.555, 0.6964, 0.1226], ["Mo", 0.7227, 0.1976, 0.062], ["S", 0.391, 0.8651, 0.0002], ["S", 0.3888, 0.8634, 0.1221], ["Mo", 0.8893, 0.5301, 0.0614], ["S", 0.5563, 0.197, 0.0007], ["S", 0.5554, 0.1972, 0.1226], ["Mo", 0.0567, 0.8641, 0.0623], ["S", 0.7228, 0.5303, 0.0007], ["S", 0.7223, 0.529, 0.1226], ["Mo", 0.0556, 0.3643, 0.0614], ["S", 0.7236, 0.0313, 0.0014], ["S", 0.7222, 0.0306, 0.1229], ["La", 0.5532, 0.6502, 0.5469], ["La", 0.5621, 0.2767, 0.55], ["O", 0.5274, 0.7549, 0.4726], ["O", 0.0439, 0.3079, 0.5757], ["O", 0.7497, 0.6889, 0.4959], ["O", 0.0702, 0.8226, 0.3459], ["O", 0.1467, 0.1335, 0.5492], ["O", 0.9715, 0.5317, 0.8938], ["O", 0.0031, 0.9911, 0.4321], ["Sc", 0.4555, 0.9987, 0.7288], ["O", 0.6638, 0.0629, 0.7215], ["O", 0.9284, 0.0096, 0.8935], ["O", 0.7487, 0.254, 0.6048], ["Sc", 0.2422, 0.3368, 0.5262], ["O", 0.8208, 0.0353, 0.5535], ["Sc", 0.9456, 0.921, 0.3504], ["O", 0.4234, 0.2312, 0.3632], ["O", 0.7333, 0.6506, 0.7192], ["O", 0.7876, 0.5805, 0.5991], ["Sc", 0.2686, 0.016, 0.3554], ["Sc", 0.8817, 0.6112, 0.7536], ["O", 0.4793, 0.7563, 0.3263], ["Sc", 0.1135, 0.7375, 0.4147], ["O", 0.9285, 0.6292, 0.4457], ["O", 0.1535, 0.6672, 0.5889], ["O", 0.2051, 0.565, 0.6871], ["O", 0.0103, 0.7063, 0.6872], ["O", 0.0896, 0.2336, 0.7289], ["O", 0.7336, 0.6976, 0.8961], ["O", 0.3909, 0.9638, 0.3135], ["Sc", 0.8654, 0.0953, 0.7306], ["O", 0.4164, 0.4148, 0.7136], ["O", 0.7532, 0.4862, 0.8149], ["O", 0.2633, 0.7908, 0.8568], ["La", 0.2395, 0.9575, 0.6003], ["O", 0.4973, 0.4122, 0.2812], ["O", 0.5023, 0.2045, 0.7347], ["Sc", 0.1281, 0.5844, 0.8472], ["Sc", 0.1591, 0.0243, 0.4849], ["O", 0.8964, 0.6773, 0.217], ["O", 0.4229, 0.1954, 0.6283], ["O", 0.3101, 0.5413, 0.5629], ["Sc", 0.9017, 0.6528, 0.5247], ["O", 0.1498, 0.1023, 0.3294], ["O", 0.2262, 0.6952, 0.4676], ["Sc", 0.8538, 0.6086, 0.8715], ["La", 0.6424, 0.9991, 0.6234], ["O", 0.7107, 0.244, 0.3542], ["Sc", 0.3113, 0.7614, 0.3037], ["Sc", 0.1419, 0.547, 0.5236], ["O", 0.0674, 0.5898, 0.774], ["O", 0.5468, 0.726, 0.6425], ["O", 0.8796, 0.2181, 0.457], ["O", 0.8773, 0.9855, 0.7878], ["La", 0.6114, 0.6412, 0.3158], ["Sc", 0.4606, 0.8502, 0.832], ["O", 0.4603, 0.8512, 0.5687], ["La", 0.7093, 0.2684, 0.7867], ["O", 0.3954, 0.798, 0.7591], ["Sc", 0.1038, 0.4214, 0.7486], ["La", 0.3466, 0.6014, 0.4126], ["La", 0.2564, 0.1637, 0.7168], ["O", 0.3574, 0.0711, 0.5233], ["O", 0.6052, 0.0108, 0.4157], ["O", 0.1769, 0.6689, 0.2439], ["Sc", 0.198, 0.735, 0.7174], ["Sc", 0.7376, 0.5939, 0.4243], ["O", 0.9704, 0.7606, 0.8214], ["Sc", 0.3134, 0.2967, 0.3167], ["O", 0.8058, 0.4252, 0.7138], ["O", 0.7511, 0.5326, 0.3449], ["Sc", 0.6195, 0.3415, 0.3196], ["Sc", 0.0005, 0.1139, 0.5985], ["La", 0.8667, 0.793, 0.6524], ["O", 0.1797, 0.4262, 0.4702], ["La", 0.5935, 0.3938, 0.6767], ["La", 0.6494, 0.0217, 0.3303], ["O", 0.6556, 0.9672, 0.8721], ["O", 0.6438, 0.1487, 0.5082], ["O", 0.2515, 0.9458, 0.4283], ["O", 0.3623, 0.8755, 0.664], ["O", 0.2098, 0.1024, 0.8168], ["O", 0.519, 0.5196, 0.402], ["O", 0.9148, 0.2658, 0.7812], ["O", 0.1866, 0.4463, 0.8198], ["La", 0.9555, 0.61, 0.2941], ["La", 0.5035, 0.648, 0.7316], ["O", 0.4534, 0.4117, 0.5179], ["Sc", 0.7096, 0.2247, 0.4331], ["O", 0.5657, 0.7424, 0.8177], ["O", 0.1758, 0.6487, 0.3577], ["O", 0.248, 0.4048, 0.3528], ["La", 0.4342, 0.9218, 0.4856], ["La", 0.7688, 0.9272, 0.4555], ["O", 0.0533, 0.8469, 0.5354], ["O", 0.7633, 0.7703, 0.3871], ["La", 0.067, 0.1883, 0.833], ["O", 0.4864, 0.0505, 0.8168], ["O", 0.8474, 0.0093, 0.6593], ["Sc", 0.8547, 0.2417, 0.536], ["O", 0.9285, 0.4665, 0.5334], ["O", 0.8582, 0.0484, 0.3585], ["O", 0.2458, 0.2264, 0.4548], ["O", 0.2384, 0.9293, 0.7477], ["O", 0.0921, 0.0117, 0.6486], ["La", 0.9439, 0.4838, 0.6297], ["Sc", 0.7587, 0.8632, 0.8453], ["Sc", 0.1749, 0.9065, 0.8199], ["Sc", 0.3335, 0.6896, 0.619], ["O", 0.6401, 0.3668, 0.4511], ["La", 0.0627, 0.2315, 0.405], ["Sc", 0.4483, 0.3373, 0.4362], ["O", 0.7566, 0.3808, 0.2577], ["O", 0.8351, 0.8163, 0.2828], ["H", 0.7383, 0.4102, 0.2247], ["H", 0.1798, 0.6693, 0.2066], ["H", 0.8637, 0.7824, 0.2523], ["H", 0.9617, 0.7538, 0.1951], ["H", 0.9252, 0.9716, 0.9274], ["H", 0.432, 0.0976, 0.8175], ["H", 0.6955, 0.0347, 0.8998], ["H", 0.6332, 0.637, 0.8966]]}, "definitions": "The barrier for holes is the channel's valence edge less the insulator's, and that for electrons is the insulator's conduction edge less the channel's. By our own rule, the glass's valence edge passes over one filled level for every 20 anions, which in oxides usually puts it 0.2 to 0.7 eV under the highest, and with nitrogen can put it further. Its conduction edge passes over up to as many empty levels that are spread over fewer than ten atoms.", "run_times": ["r²SCAN and HSE06 on the channel in our DFT code, 2 runs (3 to 12 atoms): 8 to 30 s each on 16 vCPUs (AMD EPYC, Intel Xeon).", "melt, quench and vibrations of the glass with PET-MAD, 6 runs (100 atoms): 1,692 to 2,012 s each on 4 vCPUs (AMD EPYC).", "r²SCAN relaxation of the glass in our DFT code, 6 runs (100 atoms): 200 to 399 s each on 16 vCPUs (AMD EPYC, Intel Xeon).", "levels of the glass in our DFT code, once with HSE06 and twice with dielectric-dependent PBE0, 6 runs (100 atoms): 235 to 506 s each on 16 vCPUs (AMD EPYC, Intel Xeon).", "melt and quench of the film with PET-MAD, 16 runs (122 atoms): 839 to 2,504 s each on 4 vCPUs (AMD EPYC, Intel Xeon).", "relaxation of the sheet on the film with PET-MAD and D3, 16 runs (158 atoms): 248 to 758 s each on 4 vCPUs (AMD EPYC, Intel Xeon).", "r²SCAN+rVV10 relaxation of the stack in our DFT code, 15 runs (158 atoms): 78 to 184 s each on 16 vCPUs (AMD EPYC, Intel Xeon).", "r²SCAN+rVV10 relaxation of the stack in our DFT code, with no result as it stopped with an error, 2 runs: 358 to 585 s each on 16 vCPUs (AMD EPYC)."]}